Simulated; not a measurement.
{"formula": "Sr2ScInS5", "space_group": "Cmc2_1", "property": "orbital make-up of the electronic states", "method": {"name": "r²SCAN, with Löwdin's projections of the states", "program": "our DFT code", "known_error": "In our tests on 61 crystals, our DFT code and VASP agreed within 0.05 eV on a centre and 1 point on a share nine times in ten, but another choice of orbitals often changes a share by 10 to 60% of itself, and typically moves a centre by 0.1 eV, or by 0.3 for an early metal's d and 0.7 for a metal's p."}, "notes": ["Our DFT code projects the states on free atoms' orbitals, made orthogonal by Löwdin's method, and our own script averages over energy, so counts and shares are approximate.", "A shell's centre is the mean energy of the middle 80% of its filled states, over all its element's atoms, and its marks are the means around their 10% and 90% points. Its count includes its share of the bonds, so a formally empty shell has one too.", "Energies are from the valence-band top, and states are counted down to −17 eV. A shell may have gaps between its marks, so its centre is a mean and needn't be a level. Weight in a distant band can pull a mark far out, and the centre too.", "The shares of the highest filled and the lowest empty state are means over any states that are degenerate with them. Those within 0.3 eV can differ, since a flatter band nearby can outweigh that state.", "The rest of the states lies in shells that aren't named, such as most elements' outer s, or in no orbital, as between the atoms. Most metals' empty p shells aren't projected on, so their neighbours' counts and shares take in part of that weight.", "The empty d shell of Sr is projected on for the shares, and not for the counts.", "The d shells of Sr and Sc are wide enough to take in part of the neighbours' states, so their weight in the filled states can be too high.", "These states are calculated without spin–orbit coupling, which would split In 5p.", "The remaining notes are on the crystal's structure and ground state.", "The gap in r²SCAN is typically 20 to 30% too narrow, by our tests."], "values": {"filled_shells": {"Sc 3d": {"electrons_per_atom": 1.6, "centre_eV": null, "lower_mark_eV": null, "upper_mark_eV": -0.9}, "In 5s": {"electrons_per_atom": 0.9, "centre_eV": -6.45, "lower_mark_eV": -12.6, "upper_mark_eV": -3.7}, "In 5p": {"electrons_per_atom": 1.6, "centre_eV": null, "lower_mark_eV": null, "upper_mark_eV": -1.8}, "S 3p": {"electrons_per_atom": 5.0, "centre_eV": -1.8, "lower_mark_eV": -3.6, "upper_mark_eV": -0.6}}, "shares_within_0.3_eV_of_the_valence_band_top_percent": {"S 3p": 92, "Sr 4d": 3, "Sc 3d": 2, "In 5p": 1, "the rest": 2}, "shares_within_0.3_eV_of_the_conduction_band_bottom_percent": {"Sc 3d": 65, "Sr 4d": 18, "S 3p": 6, "In 5s": 3, "the rest": 8}, "shares_of_the_highest_filled_state_percent": {"S 3p": 94, "Sc 3d": 2, "Sr 4d": 1, "In 5p": 1, "the rest": 2}, "shares_of_the_lowest_empty_state_percent": {"Sc 3d": 58, "Sr 4d": 25, "S 3p": 5, "In 5s": 4, "the rest": 8}}, "structure": {"cell": {"a": 3.955, "b": 17.21, "c": 12.545}, "sites": [["Sr", "4a", 0, 0.1128, 0], ["Sr", "4a", 0, 0.1371, 0.3696], ["Sc", "4a", 0, 0.2164, 0.6574], ["In", "4a", 0, 0.4515, 0.2338], ["S", "4a", 0, 0.056, 0.6188], ["S", "4a", 0, 0.2847, 0.0226], ["S", "4a", 0, 0.3094, 0.2991], ["S", "4a", 0, 0.3599, 0.6791], ["S", "4a", 0, 0.4941, 0.9089]], "relaxed_in": "r²SCAN", "starting_structure": "a calculated one from the Alexandria database"}, "ground_state": {"method": "r²SCAN", "program": "our DFT code", "energy_above_hull_meV_per_atom": 22, "magnetic_order": "none"}, "notes_on_the_results": {"notes": ["Part of Sc 3d lies far down, among the s bands, which pull its lower mark down to −8.6 eV, and can pull its centre too, which comes out at −2.28 eV, so neither is given as a value.", "Part of In 5p lies far down, among the s bands, which pull its lower mark down to −12.4 eV, and can pull its centre too, which comes out at −5.92 eV, so neither is given as a value."]}, "run_times": {"this_property": ["Our DFT code, r²SCAN single point with density of states, 2 runs (18 atoms, 147 k-points, 1,125-point k-mesh for the density of states): 72 to 83 s each on 16 vCPUs (AMD EPYC).", "Of these, the runs added for the analysis of the shells used 19 vCPU-minutes.", "Of these, the runs added for the analysis of the band edges used 22 vCPU-minutes."]}}